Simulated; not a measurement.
{"formula": "As2Se3", "space_group": "C2/m", "property": "a dopant's or impurity's charge states, levels and formation energy", "of": {"defect": "Bi on Se's site", "site": ["Se", "4i", 0.131, 0, 0.966]}, "series": ["Guests on Se's site in As2Se3 (C2/m)", "Bi on Se's site in different crystals"], "results": {"r²SCAN+rVV10": {"method": {"name": "r²SCAN+rVV10 supercell at one k-point, searched from several starting structures in PBEsol, corrected for its size, and set against HSE06's band edges, with the energies of the states that are stable or nearly so from a larger supercell of 100 atoms at four k-points", "program": "VASP 6.6.1 for the supercells and the alignment of the band edges, and our DFT code for the host's permittivities, gap in HSE06 and competing phases, with our own scripts for the search, the relaxations and the size correction", "known_error": "As it's run here, 23 levels of single acceptors were 0.20 eV from measured ones on average, or 48% of their mean depth, and mostly too deep. It gave no value for 1 more, which may be the harder ones. For impurities of all sorts it missed our pass mark in Ge, since it lacked over a fifth of the levels and it often mistook the change from one guest to another: 29 levels were 24% of the gap off on average, and mostly too high. The tests of the method as it's run here weren't blind: the calculation, and our rules for which values count, were refined after results on those cases had been seen, though nothing was fitted to them. With earlier builds and no larger supercell, a blind test missed our pass mark on 15 acceptors, whose depths were 0.20 eV from measured ones on average (75% of the mean depth), and mostly too large. Formation energies were checked only for 8 interstitial 3d metals in Si, and were 0.43 eV (16%) from measured ones on average, and mostly too low.", "formation_energies": "They are VASP's, all lowered by 0.01 eV, which is our DFT code's difference from it on single points at a charge of −1, each with its own elements. That is because VASP's PAW files here are lighter."}, "values": {"host_band_gap_in_HSE06_eV": 1.06, "stable_charges": [3, 1, -1], "transition_levels": [{"charges": "+3/+1", "above_valence_band_eV": 0.18, "below_conduction_band_eV": 0.88}, {"charges": "+1/-1", "above_valence_band_eV": 0.4, "below_conduction_band_eV": 0.66}], "formation_energy_with_fermi_level_at_valence_band_top_eV": {"+3": 0.89, "+2": 1.17, "+1": 1.25, "0": 1.93, "-1": 2.06}, "formation_energy_with_fermi_level_in_mid_gap_eV": 1.53, "growth_for_these_energies": {"favours_the_defect": "most", "chemical_potentials_from_elements_at_0_K_eV": {"Bi": -0.79, "Se": -0.2}, "in_equilibrium_with": ["elemental As", "solid Bi₂Se₃ from the Materials Project"]}}, "bader_charges": {"method": "Bader's partition of r²SCAN+rVV10's density in our DFT code, on VASP's structures and spins, in units of e. They are usually much smaller than formal charges.", "by_the_cell's_charge": {"+3": {"guest": 0.91, "atom_that_it_replaces": -0.4, "nearest_neighbours": [{"element": "As", "count": 2, "mean_charge": 0.43, "in_the_perfect_crystal": 0.66}, {"element": "Se", "count": 3, "mean_charge": -0.42, "in_the_perfect_crystal": -0.39}]}, "+1": {"guest": 0.76, "atom_that_it_replaces": -0.4, "nearest_neighbours": [{"element": "As", "count": 2, "mean_charge": 0.28, "in_the_perfect_crystal": 0.66}, {"element": "Se", "count": 3, "mean_charge": -0.48, "in_the_perfect_crystal": -0.38}]}, "−1": {"guest": 0.4, "atom_that_it_replaces": -0.4, "nearest_neighbours": [{"element": "As", "count": 3, "mean_charge": 0.38, "in_the_perfect_crystal": 0.66}, {"element": "Se", "count": 1, "mean_charge": -0.46, "in_the_perfect_crystal": -0.4}]}}}, "second_code": {"method": "Our DFT code repeated the stable states in r²SCAN+rVV10 as single points on VASP's structures and spins, with its own PAW files and its own energies of the elements. It then searched each for a lower electronic state, with the spin free and the atoms held. The structures, the band edges, any change in a larger supercell and any hydrogen-like estimate are taken from the first calculation, so those aren't checked.", "levels_above_valence_band": {"(+3/+1)": {"VASP_eV": 0.18, "dft_eV": 0.19, "difference_as_percent_of_the_gap": 0.5}, "(+1/−1)": {"VASP_eV": 0.4, "dft_eV": 0.41, "difference_as_percent_of_the_gap": 0.8}}, "formation_energy_from_the_elements_in_mid_gap": {"VASP_eV": 0.95, "dft_eV": 0.95, "difference_as_percent": -0.8}, "search_by_charge": {"+3": "It found no state more than 0.05 eV lower.", "+1": "It found no state more than 0.05 eV lower.", "−1": "It found no state more than 0.05 eV lower."}}}, "HSE06": {"method": {"name": "HSE06 supercell at one k-point, with the atoms relaxed from where r²SCAN+rVV10 left them after a search in PBEsol, and corrected for its size, with r²SCAN+rVV10's changes of energy in a larger supercell of 100 atoms at four k-points", "program": "Our DFT code, after the semilocal runs in VASP 6.6.1, with our own scripts for the search, the relaxations and the size correction", "known_error": "As it's run here, 22 levels of single acceptors were 0.12 eV from measured ones on average, or 29% of their mean depth. It gave no value for 2 more, which may be the harder ones. For impurities of all sorts it missed our pass mark in Ge, since it lacked over a fifth of the levels and it often mistook the change from one guest to another: 30 levels were 24% of the gap off on average, and mostly too high. The tests of the method as it's run here weren't blind: the calculation, and our rules for which values count, were refined after results on those cases had been seen, though nothing was fitted to them."}, "values": {"stable_charges": null, "transition_levels": null}}, "DD-RSH-CAM": {"method": {"name": "DD-RSH-CAM supercell at one k-point, with the atoms relaxed from where r²SCAN+rVV10 left them after a search in PBEsol, and also from where the other hybrid did, and corrected for its size, with r²SCAN+rVV10's changes of energy in a larger supercell of 100 atoms at four k-points", "program": "Our DFT code, after the semilocal runs in VASP 6.6.1, with our own scripts for the search, the relaxations and the size correction", "known_error": "As it's run here, 20 levels of single acceptors were 0.53 eV from measured ones on average, or 122% of their mean depth, and mostly too deep. We count that as a miss. It gave no value for 4 more, which may be the harder ones. For impurities of all sorts it missed our pass mark in Ge, since it lacked over a fifth of the levels and it often mistook the change from one guest to another: 30 levels were 23% of the gap off on average, and mostly too high. The tests of the method as it's run here weren't blind: the calculation, and our rules for which values count, were refined after results on those cases had been seen, though nothing was fitted to them."}, "values": {"host_band_gap_eV": 0.94, "stable_charges": [3, 1, -1], "transition_levels": [{"charges": "+3/+1", "above_valence_band_eV": 0.13, "below_conduction_band_eV": 0.81}, {"charges": "+1/-1", "above_valence_band_eV": 0.43, "below_conduction_band_eV": 0.51}]}}}, "formation_energy_from_the_elements_in_mid_gap": {"about": "The guest comes from its element at 0 K, and any atom that it replaces returns to its own, so no compound limits their chemical potentials. The Fermi level is in the middle of HSE06's gap, and each method has its own lowest charge there. The elements have r²SCAN's structures and magnetic orders in each method, but for weak moments and moves worth under 0.05 eV, and any change that r²SCAN found in a larger supercell is added in each. Unless it's noted otherwise, the r²SCAN and rev-vdW-DF2 values are VASP's, shifted by our DFT code's difference from it on single points in r²SCAN. The HSE06 value comes from the same code and supercells as its levels, with no dispersion forces. The rev-vdW-DF2 value comes from single points in VASP on r²SCAN's structures and spins, at each charge within 0.5 eV of the lowest in r²SCAN. HSE06's and rev-vdW-DF2's formation energies haven't been checked against measurements.", "r²SCAN+rVV10": {"program": "VASP, shifted towards our DFT code", "charge": -1, "energy_eV": 0.95}, "HSE06": {"no_value": "It isn't settled in this method."}, "rev-vdW-DF2": {"program": "VASP, shifted towards our DFT code", "charge": -1, "energy_eV": 0.98}, "agreement": {"on_the_sign": "they agree", "spread_eV": 0.03, "spread_as_percent_of_the_mean_size": 3}}, "explaining_quantities": {"about": "These are for the first supercell, and the charges that came out stable, except those whose energy is only an estimate. Each functional relaxes from the last one's structure, and stops once it's predicted to gain under 8 meV more (16 in r²SCAN, after its first step), so distances may be a few hundredths of an Å off its own minimum, or still the last one's. One k-point can split bonds that should be equal, by as much as 6% for a soft centre in a narrow gap, and so a splitting of that size doesn't show a real distortion. A guest's move off its site may be false too. Orbitals are Kohn–Sham ones at the supercell's one k-point, which misses the band edges, and count from that functional's own valence-band top with no correction for the cell's charge, so they aren't transition levels. The nearest atoms needn't all be bonded.", "host_band_edges_on_r²SCAN+rVV10's_structure_with_the_mean_potentials_aligned": {"r²SCAN+rVV10": {"valence_band_top_eV": 0.0, "conduction_band_bottom_eV": 0.74}, "HSE06": {"valence_band_top_eV": -0.15, "conduction_band_bottom_eV": 0.91}}, "host_static_permittivity_in_r²SCAN_principal_values": [13.2, 77.5, 100.7], "r²SCAN+rVV10": {"moments_and_shares": "within VASP's atomic spheres", "nearest_atoms_of_the_replaced_atom_Å": {"As": [2.53, 2.61, 2.61]}, "by_charge": {"+3": {"nearest_atoms_Å": {"Se": [2.77, 2.91, 3.29], "As": [2.97, 3.01]}, "guest_off_its_site_Å": 1.13, "largest_move_of_a_host_atom_Å": 0.63, "the_cell's_moment_μB": 0, "highest_filled_orbital": {"eV": -0.13, "percent_on_the_guest": 6}, "lowest_empty_orbital": {"eV": 0.7, "percent_on_the_guest": 18}}, "+1": {"nearest_atoms_Å": {"Se": [2.7, 3.21, 3.22], "As": [2.83, 2.84]}, "guest_off_its_site_Å": 0.88, "largest_move_of_a_host_atom_Å": 0.73, "the_cell's_moment_μB": 0, "highest_filled_orbital": {"eV": -0.1, "percent_on_the_guest": 8}, "lowest_empty_orbital": {"eV": 0.88, "percent_on_the_guest": 16}}, "-1": {"nearest_atoms_Å": {"As": [2.79, 2.79, 2.81], "Se": [3.32, 3.41, 3.42]}, "largest_move_of_a_host_atom_Å": 0.17, "the_cell's_moment_μB": 0, "highest_filled_orbital": {"eV": 0.02, "percent_on_the_guest": 11}, "lowest_empty_orbital": {"eV": 1.06, "percent_on_the_guest": 2}}}}, "DD-RSH-CAM": {"moments_and_shares": "Hirshfeld's and Voronoi's, in our DFT code", "nearest_atoms_of_the_replaced_atom_Å": {"As": [2.52, 2.6, 2.6]}, "by_charge": {"+3": {"nearest_atoms_Å": {"Se": [2.74, 3.04, 3.39], "As": [2.89, 3.02]}, "guest_off_its_site_Å": 1.23, "largest_move_of_a_host_atom_Å": 0.72, "the_cell's_moment_μB": 0, "highest_filled_orbital": {"eV": -0.11, "percent_on_the_guest": 8}, "lowest_empty_orbital": {"eV": 1.03, "percent_on_the_guest": 14}}, "+1": {"nearest_atoms_Å": {"Se": [2.7, 3.28, 3.29], "As": [2.82, 2.82]}, "guest_off_its_site_Å": 0.82, "largest_move_of_a_host_atom_Å": 0.7, "the_cell's_moment_μB": 0, "highest_filled_orbital": {"eV": -0.15, "percent_on_the_guest": 5}, "lowest_empty_orbital": {"eV": 1.16, "percent_on_the_guest": 12}}, "-1": {"nearest_atoms_Å": {"As": [2.8, 2.8, 2.81], "Se": [3.32, 3.42, 3.42]}, "guest_off_its_site_Å": 0.46, "largest_move_of_a_host_atom_Å": 0.18, "the_cell's_moment_μB": 0, "highest_filled_orbital": {"eV": 0.01, "percent_on_the_guest": 9}, "lowest_empty_orbital": {"eV": 1.33, "percent_on_the_guest": 1}}}}}, "structure": {"host": {"relaxed_in": "r²SCAN+rVV10", "relaxed_by": "our DFT code", "cell": {"a": 13.681, "b": 3.733, "c": 9.505, "beta": 94.74}, "sites": [["As", "4i", 0.1153, 0, 0.4327], ["As", "4i", 0.2954, 0, 0.8623], ["Se", "4i", 0.131, 0, 0.966], ["Se", "4i", 0.2728, 0, 0.3345], ["Se", "4i", 0.4666, 0, 0.7111]], "starting_structure": "a measured one from the Crystallography Open Database"}, "defect_in_r²SCAN+rVV10": {"supercell_vectors_Å": [[-0.808, 0.0, 9.471], [6.841, -9.333, 0.016], [6.841, 9.333, 0.016]], "the_16_nearest_atoms_from_the_guest_by_charge_Å": {"+3": [["Se", 0.55, -2.71, -0.13], ["Se", -1.39, -0.82, -2.42], ["As", 2.62, 0.83, -1.11], ["As", 1.98, -0.84, 2.11], ["Se", -3.09, 0.92, 0.67], ["Se", -1.11, -0.87, 3.2], ["Se", 2.38, -0.95, -2.8], ["As", 1.63, 2.98, 1.73], ["Se", -1.42, 2.83, -2.15], ["As", 2.94, -2.74, -0.79], ["Se", -3.02, -2.71, 0.65], ["As", -3.92, -0.87, -0.95], ["Se", 3.98, -0.96, 0.9], ["Se", -1.06, 2.78, 3.2], ["Se", 2.19, 2.68, -2.73], ["As", -2.4, 1.07, -3.63]], "+1": [["Se", -2.56, -0.01, 0.86], ["As", 0.96, 1.94, 1.82], ["As", 0.97, -1.94, 1.83], ["Se", -1.3, 1.92, -2.22], ["Se", -1.31, -1.92, -2.23], ["As", 3.51, 0.0, -0.33], ["Se", 2.09, 1.87, -2.66], ["Se", 2.09, -1.87, -2.66], ["Se", 0.52, -3.85, 0.42], ["Se", 0.52, 3.85, 0.43], ["Se", -0.77, 1.95, 3.46], ["Se", -0.76, -1.96, 3.47], ["As", -3.55, -1.86, -0.78], ["As", -3.55, 1.89, -0.78], ["As", -2.23, 0.01, -3.52], ["As", 1.21, 0.0, -4.21]], "-1": [["As", 1.17, -1.87, 1.72], ["As", 1.16, 1.87, 1.72], ["As", 2.66, 0.0, -0.91], ["Se", -3.23, 0.0, 0.79], ["Se", -1.68, 1.89, -2.3], ["Se", -1.68, -1.89, -2.3], ["Se", 0.39, -3.75, 0.22], ["Se", 0.39, 3.75, 0.22], ["Se", 1.99, -1.85, -2.71], ["Se", 1.99, 1.85, -2.71], ["Se", -1.15, 1.88, 3.14], ["Se", -1.15, -1.87, 3.15], ["Se", 3.57, -1.85, 0.76], ["Se", 3.58, 1.85, 0.76], ["Se", 2.04, 0.0, 3.69], ["As", -0.2, 0.0, 4.51]]}}}, "notes": {"on all the methods": ["Charges from +3 to −1 were calculated, in a supercell of 50 atoms whose images lie 9.5 Å apart. There, at one mean-value k-point, away from Γ, VASP relaxed 115 defect structures with PBEsol, and then, with r²SCAN+rVV10, the best at each charge that the defect held. A relaxation stops, often at its first step in the second functional, once it is predicted to gain under 4 meV more in the first or 8 meV in the second (16 after its first step), and that gain is counted. One that runs out of steps may have up to 50 meV left. The size correction (after Kumagai and Oba) uses a static permittivity of 13 to 101 by axis. Of the structures in PBEsol, 36 began from random distortions on the reported site, at charges of +3, +2, +1, 0 and −1. Where PBEsol left other forms near the best there, the lowest few were relaxed in r²SCAN+rVV10 too. Last, seven in PBEsol began from the best structure of a nearby charge. That stage, with its finds carried to nearby charges, lowered the first supercell's own state by 0.24 eV at +1. Since the first supercell's size can decide between close structures, one more of them, at a charge of +3, was relaxed in r²SCAN+rVV10 in a larger one too. No clearly lower state came of that. Each of three sites of Se had its own search through the charges. The numbers here are for the site Se1, on which the defect costs least in r²SCAN+rVV10, to within 0.05 eV, at a charge of +3.", "An element's sites are numbered in the order in which the structure lists them.", "Every value leaves out spin–orbit coupling, which in r²SCAN+rVV10 hardly changes the host's gap.", "The host was relaxed with its symmetry kept. On a coarser k-mesh that both codes took, VASP's gap with the supercell's PAW files differs from our DFT code's in HSE06 by −0.013 eV (−1.2%), and in DD-RSH-CAM by +0.009 eV (+0.9%).", "DD-RSH-CAM's share of exact exchange comes from the electronic permittivity in r²SCAN, and wasn't made self-consistent. Fitted to the screening in the random-phase approximation on r²SCAN's bands, its inverse range is 1.22 Å⁻¹.", "The search can still miss a lower structure. In 91 settled defects of a random sample, twelve further random starting structures at each charge that they held lowered the least energy at some Fermi level by over 0.1 eV in 11, in r²SCAN's first supercell. The median of those falls was 0.4 eV (17% of the gap), and the largest 1.9 eV. Counting unstable charges too, 27 of 424 states fell by over 0.1 eV. This record's values include no such further random structures.", "At a charge of +1, the stage with random starts replaced the search's earlier state, for a gain of under 0.5 eV. That earlier state didn't go on to any larger supercell or hybrid, where it could be the lower. ", "To scale any error here, 0.1 eV is 9.4% of this crystal's gap in HSE06. The tests and other runs of ours that the methods' notes cite mostly used earlier builds of the programs."], "on r²SCAN+rVV10": ["Aligned by the mean electrostatic potential, HSE06's valence-band top lies 0.15 eV below r²SCAN+rVV10's, and its conduction-band bottom 0.17 eV above r²SCAN+rVV10's, whose gap is 0.74 eV with the supercell's settings. Unless it is said below, a deep level stays put while those edges move, so its depth changes by that edge's shift.", "With r²SCAN+rVV10, VASP also relaxed the states that are stable or nearly so in a larger supercell, of 100 atoms whose images lie 13.7 Å apart, and corrected them likewise. That changed their energies by +0.41 eV at +3, +0.13 eV at +2, +0.14 eV at +1, −0.03 eV at 0 and −0.03 eV at −1. In that cell they and the perfect crystal were last relaxed with four k-points in place of one, which by itself changed their energies by up to 0.03 eV, except that a state with a trapped or a widely spread carrier kept one, and takes that change from a state without it. The results include those changes, while the structures are the first cell's. Any other charge takes the change of the nearest one that was repeated. Counting from the valence-band top, the first cell alone gave (+3/+1) at 0.32 eV; (+1/−1) at 0.49 eV. A still larger cell might move (+3/+1) by up to as much again, either way.", "The level (+3/+1) takes more than one electron at once (negative U), and there the charge +2 lies 0.10 eV higher. The level (+1/−1) takes more than one electron at once (negative U), and there the charge 0 lies 0.27 eV higher.", "At a charge of −1, it has 3 As at 2.80 Å and 1 Se at 3.32 Å, where Se had 3 As at 2.53 to 2.62 Å, and lies 0.4 Å off the site. At a charge of +1, it has 3 Se at 2.70 to 3.22 Å and 2 As at 2.83 Å, where Se had 3 As at 2.53 to 2.62 Å (of which 1 As is now 3.52 Å away), and lies 0.9 Å off the site, and 3 As atoms have moved 0.6 to 0.7 Å off their sites. At a charge of +3, it has 3 Se at 2.77 to 3.29 Å and 2 As at 2.97 to 3.01 Å, where Se had 3 As at 2.53 to 2.62 Å (of which 1 As is now 3.81 Å away), and lies 1.1 Å off the site.", "Spin–orbit coupling is left out, and could move a level in the 6p shell of Bi by half an eV or more, though hardly one in its 6s shell. That near the valence-band top, and at so high a charge, (+3/+1) may not lie in the gap at all, given the error of the correction for the cell's size.", "The levels on the other sites are only for information, and are from r²SCAN+rVV10's energies in the first supercell, counted from HSE06's valence-band top. On Se3 it costs 0.39 eV less in mid-gap, and has (+1/−1) at 0.26 eV. On Se2 it costs 0.13 eV more in mid-gap, and has (+1/0) at 0.49 eV; (0/−1) at 0.54 eV.", "The chemical potentials rest on energies at 0 K in r²SCAN+rVV10, by our DFT code, of the elements, the host and any competing phases, each relaxed within its symmetry and searched for lower magnetic states in small cells. Those phases were picked from lists of known and predicted crystals by earlier calculations and learned potentials' estimates, so one may have been missed. Unmeasured cells that seem to be only the host with a little of the guest weren't counted.", "By these energies, which may misrank them, this crystal lies at least 14 meV per atom above another form of its formula. Competing phases that are at least four fifths that formula were raised by as much for that part of their atoms, or that difference would count many times over.", "Only the nearest neighbours are listed, so longer bonds may be left out."], "on HSE06": ["Our DFT code then relaxed the perfect cell and five of the defect's structures in HSE06, on the same lattice but without dispersion forces. The perfect cell's atoms moved by up to 0.03 Å, which gained 0.09 eV, and the defect's structures were given the same moves beforehand. The valence-band top and the gap of 1.02 eV are HSE06's by our DFT code for the crystal's own cell, whose atoms were relaxed likewise, but on a k-mesh and with its symmetry kept. That narrowed the gap by 0.04 eV.", "At each structure's end our DFT code searched for a lower electronic state, with the net spin free. The atoms were held in that search, so it can miss a state that is lower only once they have moved. For the states that count it found none more than 0.03 eV lower.", "With r²SCAN+rVV10, VASP also relaxed the states that are stable or nearly so in a larger supercell, of 100 atoms whose images lie 13.7 Å apart, and corrected them likewise. That changed their energies by +0.41 eV at +3, +0.13 eV at +2, +0.14 eV at +1, −0.03 eV at 0 and −0.03 eV at −1. In that cell they and the perfect crystal were last relaxed with four k-points in place of one, which by itself changed their energies by up to 0.03 eV, except that a state with a trapped or a widely spread carrier kept one, and takes that change from a state without it. HSE06 wasn't run in that cell, and its energies at those charges are given the same changes. A still larger cell might move a level by up to as much again, either way. Any other charge takes the change of the nearest one that was repeated.", "Its levels in HSE06 aren't settled, since not every run finished soundly.", "Counting from the valence-band top, the study from r²SCAN+rVV10's energies, in HSE06's gap of 1.06 eV on r²SCAN's structure, has (+3/+1) at 0.18 eV; (+1/−1) at 0.40 eV.", "These further numbers aren't settled. A state at a charge of +1 isn't counted, since in the hybrid even the atoms far from the defect moved a long way. If it is counted, then by HSE06's own states, at +3, +2, +1, 0 and −1, (+3/+1) lies 0.05 eV above the valence-band top, and (+1/−1) lies 0.37 eV below the conduction-band bottom."], "on DD-RSH-CAM": ["Our DFT code then relaxed the perfect cell and six of the defect's structures in DD-RSH-CAM, on the same lattice but without dispersion forces. The perfect cell's atoms moved by up to 0.02 Å, which gained 0.05 eV, and the defect's structures were given the same moves beforehand. The valence-band top and the gap of 0.94 eV are DD-RSH-CAM's by our DFT code for the crystal's own cell, whose atoms were relaxed likewise, but on a k-mesh and with its symmetry kept. That narrowed the gap by 0.02 eV. DD-RSH-CAM's share of exact exchange falls from 100% at short range to 6% at long range, which is the inverse of the crystal's electronic permittivity, and is half way between at 0.4 Å.", "At each structure's end our DFT code searched for a lower electronic state, with the net spin free. The atoms were held in that search, so it can miss a state that is lower only once they have moved. For the states that count it found none more than 0.03 eV lower.", "At a charge of +3 the defect was also relaxed from the structure and spin that it has in HSE06, which gave no clearly lower state that it holds tightly.", "With r²SCAN+rVV10, VASP also relaxed the states that are stable or nearly so in a larger supercell, of 100 atoms whose images lie 13.7 Å apart, and corrected them likewise. That changed their energies by +0.41 eV at +3, +0.13 eV at +2, +0.14 eV at +1, −0.03 eV at 0 and −0.03 eV at −1. In that cell they and the perfect crystal were last relaxed with four k-points in place of one, which by itself changed their energies by up to 0.03 eV, except that a state with a trapped or a widely spread carrier kept one, and takes that change from a state without it. DD-RSH-CAM wasn't run in that cell, and its energies at those charges are given the same changes. A still larger cell might move a level by up to as much again, either way. Any other charge takes the change of the nearest one that was repeated.", "As the Fermi level rises through the gap, the defect's charge goes from +3 to +1, then −1. (+3/+1) lies 0.13 eV above the valence-band top and 0.81 eV below the conduction-band bottom. It takes more than one electron at once (negative U), and there the charge +2 lies 0.15 eV higher. (+1/−1) lies 0.43 eV above the valence-band top and 0.51 eV below the conduction-band bottom. It takes more than one electron at once (negative U), and there the charge 0 lies 0.16 eV higher.", "Counting from the valence-band top, the study from r²SCAN+rVV10's energies, in HSE06's gap of 1.1 eV, has (+3/+1) at 0.18 eV; (+1/−1) at 0.40 eV. That puts (+3/+1) 0.88 eV and (+1/−1) 0.66 eV below HSE06's conduction-band bottom.", "At a charge of −1, it has 3 As at 2.80 Å and 1 Se at 3.32 Å, where Se had 3 As at 2.52 to 2.61 Å, and lies 0.5 Å off the site. At a charge of +1, it has 2 Se at 2.70 to 3.28 Å and 2 As at 2.82 Å, where Se had 3 As at 2.52 to 2.61 Å (of which 1 As is now 3.46 Å away), and lies 0.8 Å off the site. At a charge of +3, it has 2 Se at 2.74 to 3.04 Å and 2 As at 2.89 to 3.02 Å, where Se had 3 As at 2.52 to 2.61 Å (of which 1 As is now 3.85 Å away), and lies 1.2 Å off the site, and one As atom has moved 0.7 Å away from the defect's site.", "The defect's own relaxation in DD-RSH-CAM gained 0.07 eV at +3, 0.03 eV at +2, 0.04 eV at +1, 0.05 eV at 0 and 0.02 eV at −1.", "The following capture's numbers are only for information, and aren't settled, since one of its two states isn't counted as stable. At a charge of 0 the defect can capture an electron from the conduction-band bottom, which frees 0.67 eV. The atoms then move, by 3.6 amu^½ Å in mass-weighted distance, and give 0.23 eV to phonons, so the emission peaks at 0.44 eV. Of that relaxation, 0.05 eV is the correction for the cell's size, mostly for the ions' polarisation beyond it. The motion and its forces are only those within the cell. By the forces that set off that motion, the phonons' mean energy is 18 meV, and so the Huang–Rhys factor is 13. That makes the band 0.15 eV wide at half its height in the cold, and 0.26 eV at 300 K. The two states' parabolas cross 0.21 eV up, which is the classical barrier to capture without light. Any error in DD-RSH-CAM's gap passes into these energies. This capture is at the level (0/−1), 0.26 eV above the valence-band top and 0.67 eV below the conduction-band bottom. That isn't among the levels above, since the state at a charge of 0 misses being stable by 0.16 eV where it comes nearest. In that state, with one unpaired electron and 54% of the atoms' spin on one Bi, one Se and one As, it has 3 As at 2.78 to 2.89 Å and 1 Se at 3.35 Å, where Se had 3 As at 2.52 to 2.61 Å, and lies 0.4 Å off the site.", "Spin–orbit coupling is left out, and could move a level in the 6p shell of Bi by half an eV or more, though hardly one in its 6s shell. That near the valence-band top, and at so high a charge, (+3/+1) may not lie in the gap at all, given the error of the correction for the cell's size.", "The levels on the other sites are only for information, and are from r²SCAN+rVV10's energies in the first supercell, counted from HSE06's valence-band top. On Se3 it costs 0.39 eV less in mid-gap, and has (+1/−1) at 0.26 eV. On Se2 it costs 0.13 eV more in mid-gap, and has (+1/0) at 0.49 eV; (0/−1) at 0.54 eV.", "Only the nearest neighbours are listed, so longer bonds may be left out."]}, "run_times": ["HSE06 single point, with a search for lower states, in our DFT code (50 atoms): 231 s on 8 vCPUs (AMD EPYC).", "HSE06 relaxation, with a search for lower states, in our DFT code, 7 runs (50 atoms): 121 to 907 s each on 8 vCPUs (AMD EPYC, Intel Xeon).", "HSE06 band edges of the host in our DFT code (10 atoms): 22 s on 16 vCPUs (AMD EPYC).", "HSE06 relaxation of the host's own cell in our DFT code (10 atoms): 69 s on 8 vCPUs (AMD EPYC).", "HSE06 band edges of the host in our DFT code (10 atoms): 39 s on 8 vCPUs (AMD EPYC).", "DD-RSH-CAM single point, with a search for lower states, in our DFT code, 2 runs (50 atoms): 186 to 292 s each on 8 vCPUs (AMD EPYC, Intel Xeon).", "DD-RSH-CAM relaxation, with a search for lower states, in our DFT code, 8 runs (50 atoms): 165 to 1,266 s each on 8 vCPUs (AMD EPYC, Intel Xeon).", "DD-RSH-CAM band edges of the host in our DFT code (10 atoms): 30 s on 16 vCPUs (AMD EPYC).", "DD-RSH-CAM relaxation of the host's own cell in our DFT code (10 atoms): 66 s on 8 vCPUs (AMD EPYC).", "DD-RSH-CAM band edges of the host in our DFT code (10 atoms): 181 s on 8 vCPUs (Intel Xeon).", "r²SCAN+rVV10 single point, with a search for lower states, in our DFT code, 4 runs (50 atoms): 43 to 127 s each on 8 vCPUs (AMD EPYC, Intel Xeon).", "r²SCAN+rVV10 single point of a reference in our DFT code, 2 runs (2 to 3 atoms): 3 to 14 s each on 8 vCPUs (AMD EPYC, Intel Xeon)."]}